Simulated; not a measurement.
{"material": "amorphous SiO₂/largely crystalline HfO₂ with an oxide layer of Sc, at 3.6×10¹⁴ cations/cm²", "family": "thinner and thicker dipole layers between amorphous silica and largely crystalline hafnia", "design": {"dopant": "Sc", "codopant": null, "share": 50, "cations": 4}, "added_cations_1e14_per_cm2": {"Sc": 3.63}, "method": "Learned potentials made this structure. NEP89 quenched the two films, and PET-MAD relaxed them, and then, with every mass set to 25 u, melted the middle of the stack at 5000 K, held it at 3200 K for 4.5 ps, cooled it to 1400 K in 9 ps and then to 100 K, and relaxed it. r²SCAN at 500 eV (PAW, Γ point, dipole correction) then relaxed it for up to 12 steps, towards 0.12 eV/Å. Atoms tagged 0 stayed where the potentials put them, and those tagged 2 moved as one body. The undoped stacks' and crystalline oxides' values were calculated beforehand in the DFT code, with the same PAW files. A threshold shift is the vacuum step of a blank, which is the same stack with a layer of HfO₂, less this stack's. The blank's layer has as many cations as this one. What HSE06 adds to the blank is taken from a blank with eight. No cell was tested for whether bonds still join the silica to the hafnia.", "check_against_measurements": "At this dose the method failed its check. With La, Al and Y, mean shifts from the blank were 0.165 V off, where predicting no shift gives 0.166, though the three came out in the measured order. From the stack with no layer, which wasn't the check's zero, they were 0.05 V off. The measured values were interpolated or scaled from other doses, and the other elements and quantities are unchecked at this one. Measured with Sc alone, in other stacks: −0.05 V for a whole film of its oxide, with fixed charge taken out (Adachi et al., ECS Transactions 11(4), 157, 2007).", "limits": "There is no silicon channel, gate metal or fixed charge, and the layer was put at the interface by hand. The potentials have no explicit long-range electrostatics. PET-MAD's energies favour large dipoles more than r²SCAN's do, so it probably exaggerates differences between layers. The slab's free faces can set its gap. The melt's height is fixed by an assumed volume for each oxide, which the added thickness mostly repeats.", "note": "This is one small glass. Its step scatters from glass to glass by 0.6 to 1.2 V, depending on the layer, so only the mean of many is a prediction. A state's shares are as the DFT code divides it among the atoms, and another division would give other shares.", "zero_of_the_shifts": "The blank only adds HfO₂ to HfO₂, which should shift nothing, yet its vacuum step lies 0.21 ± 0.05 V from that of the stack with no layer, for an unknown cause. So the zero of these shifts is unsure by about that much, and those from the blank were mostly more negative than the measured ones. This layer's mean shift is negative from the blank and positive from the stack with no layer, so the calculation doesn't show which way it moves a threshold.", "threshold_shift_of_all_cells_V": {"mean": -0.007, "standard_error": 0.067, "cells": 128, "mean_from_the_stack_with_no_layer": 0.206}, "r2SCAN": {"vacuum_step_hafnia_less_silica_eV": -1.327, "slab_gap_eV": 4.178, "highest_filled_state_shares": {"O": 0.94, "Si": 0.02, "Hf": 0.02, "Sc": 0.02}, "lowest_empty_state_shares": {"O": 0.39, "Si": 0.0, "Hf": 0.59, "Sc": 0.01}, "threshold_shift_V": -0.406, "largest_force_left_eV_per_angstrom": 0.634, "dopants": {"Sc": {"effective_coordination_number": 4.11, "oxygen_bond_angstrom": 2.035, "share_of_its_oxygens_on_Si": 0.47, "share_of_its_oxygens_on_Hf": 0.65}}, "Si_O_Si_bridges": 44, "oxygens_on_one_Si": 8, "O_O_bonds": 0}, "structure_from_the_learned_potentials": {"cell_angstrom": [10.5, 10.5, 28.0], "elements": "O O O O Si O O Si Si Si O O Si O O O O Si Si O O O O O Si Si O Si O O O O O Si Si Si O Si Si Si Si O O O O O O Si O O O O O O O O O O Si Si Si O O Si O O Si O O O Si O O O O O Hf O O Hf O O O O Hf O O O O O O O Hf O Hf O Hf O O Hf O O Hf Hf Hf Hf O Hf Hf O O Hf O O Hf O O O O O O Hf Hf O Hf O O O O O Hf Hf Hf O O Hf O Hf O O Hf O O O Sc Sc O O O Sc O Sc O O", "tags": "1011010000011000100100010110010101111111100011011001010111101110100100012111122221221221111122111222111211122112121221212111211212122222122112221111111111", "positions_angstrom": [[0.99, 5.587, 10.712], [8.428, 9.501, 7.553], [1.239, 2.426, 9.769], [1.425, 6.093, 13.239], [6.46, 1.243, 6.077], [7.343, 6.857, 11.912], [7.334, 5.438, 5.794], [0.918, 10.482, 6.591], [5.293, 10.36, 8.322], [8.407, 6.592, 6.252], [3.147, 2.494, 6.16], [8.904, 3.852, 15.171], [6.734, 8.045, 11.093], [2.041, 4.934, 6.13], [6.105, 4.55, 8.044], [6.341, 0.931, 7.669], [5.175, 10.428, 9.908], [0.314, 2.493, 8.404], [7.405, 8.448, 8.249], [1.872, 9.93, 10.164], [0.814, 1.424, 7.314], [8.409, 8.034, 5.422], [5.873, 8.886, 7.86], [4.559, 5.231, 10.229], [0.693, 5.272, 6.998], [5.219, 10.364, 11.52], [5.45, 1.352, 12.082], [3.574, 0.929, 6.205], [9.287, 2.164, 8.797], [5.413, 2.861, 9.931], [3.861, 0.274, 7.681], [3.798, 9.868, 12.067], [2.281, 0.068, 5.693], [0.531, 9.465, 9.376], [2.499, 7.406, 13.138], [0.669, 5.042, 12.184], [3.694, 6.824, 12.219], [1.286, 6.762, 9.684], [9.051, 1.307, 10.163], [7.19, 6.641, 15.412], [2.23, 10.012, 11.734], [7.872, 6.982, 7.744], [10.147, 10.115, 5.642], [5.003, 0.852, 5.407], [6.378, 9.344, 12.058], [0.222, 7.96, 9.868], [0.218, 3.897, 7.663], [6.356, 2.357, 11.174], [1.699, 0.991, 12.135], [9.927, 5.966, 6.227], [1.153, 6.205, 8.226], [5.323, 7.681, 10.374], [7.592, 0.254, 5.416], [1.677, 8.689, 12.538], [3.555, 4.084, 8.171], [7.497, 1.366, 10.525], [2.819, 7.254, 9.826], [6.918, 3.475, 12.153], [0.943, 2.232, 11.392], [6.264, 4.364, 6.412], [4.092, 6.71, 10.652], [9.784, 10.384, 9.851], [9.652, 5.02, 12.545], [4.898, 4.13, 9.084], [9.841, 1.96, 11.432], [6.743, 2.852, 5.962], [3.355, 4.049, 6.545], [1.34, 3.557, 12.229], [0.94, 9.397, 7.795], [4.732, 4.597, 5.856], [8.635, 9.6, 5.944], [7.63, 8.548, 9.841], [4.515, 9.531, 20.778], [8.217, 9.637, 16.921], [0.116, 6.016, 16.62], [5.56, 2.573, 16.676], [9.499, 4.165, 17.013], [7.284, 0.785, 22.537], [1.986, 9.53, 20.571], [0.744, 2.532, 22.16], [7.284, 7.787, 22.549], [5.243, 5.878, 17.06], [7.284, 4.28, 22.544], [4.841, 4.286, 22.586], [4.293, 0.779, 17.34], [4.84, 7.78, 22.589], [4.519, 2.534, 20.773], [8.339, 7.836, 18.836], [2.898, 7.506, 14.685], [8.294, 4.313, 18.787], [3.052, 4.29, 18.806], [5.647, 9.83, 16.699], [5.989, 2.532, 22.166], [9.762, 9.531, 20.78], [4.174, 4.142, 17.045], [2.781, 6.42, 16.995], [6.871, 2.557, 18.524], [4.842, 0.784, 22.589], [7.235, 6.04, 20.588], [5.988, 9.531, 22.169], [0.543, 4.313, 18.546], [3.106, 7.851, 18.95], [9.642, 0.742, 17.371], [0.739, 6.032, 22.162], [1.63, 2.542, 18.464], [1.746, 9.444, 18.444], [0.204, 9.507, 16.883], [3.401, 7.782, 21.057], [5.983, 6.033, 22.169], [7.886, 6.084, 16.861], [0.598, 0.728, 18.753], [8.648, 7.784, 21.071], [2.999, 2.314, 17.024], [7.234, 9.533, 20.584], [6.703, 5.941, 18.534], [4.518, 6.034, 20.769], [10.096, 4.286, 22.591], [8.16, 2.332, 17.005], [2.037, 7.785, 22.535], [8.37, 0.727, 18.968], [9.764, 6.035, 20.776], [1.605, 6.058, 18.537], [6.91, 9.567, 18.491], [3.153, 4.405, 15.4], [3.404, 4.283, 21.054], [5.778, 0.824, 18.756], [3.111, 0.698, 18.974], [1.991, 2.534, 20.571], [5.736, 4.173, 18.776], [2.037, 4.279, 22.529], [4.376, 7.808, 16.924], [3.406, 0.782, 21.055], [8.652, 4.284, 21.069], [10.097, 0.783, 22.589], [9.766, 2.536, 20.777], [0.742, 9.53, 22.161], [0.5, 7.739, 18.613], [8.654, 0.783, 21.066], [2.037, 0.78, 22.525], [6.863, 5.371, 14.512], [9.504, 7.828, 17.127], [1.988, 6.038, 20.576], [10.095, 7.78, 22.593], [7.239, 2.538, 20.582], [7.085, 9.531, 15.184], [7.758, 5.157, 12.738], [0.184, 2.448, 16.928], [8.406, 7.753, 15.146], [5.925, 7.698, 15.449], [7.306, 2.703, 15.126], [3.135, 9.576, 16.946], [1.889, 5.816, 15.308], [5.771, 7.868, 18.473], [7.465, 0.842, 14.669]]}, "structure_after_r2SCAN": {"cell_angstrom": [10.5, 10.5, 28.0], "elements": "O O O O Si O O Si Si Si O O Si O O O O Si Si O O O O O Si Si O Si O O O O O Si Si Si O Si Si Si Si O O O O O O Si O O O O O O O O O O Si Si Si O O Si O O Si O O O Si O O O O O Hf O O Hf O O O O Hf O O O O O O O Hf O Hf O Hf O O Hf O O Hf Hf Hf Hf O Hf Hf O O Hf O O Hf O O O O O O Hf Hf O Hf O O O O O Hf Hf Hf O O Hf O Hf O O Hf O O O Sc Sc O O O Sc O Sc O O", "tags": "1011010000011000100100010110010101111111100011011001010111101110100100012111122221221221111122111222111211122112121221212111211212122222122112221111111111", "positions_angstrom": [[0.268, 5.488, 10.589], [8.428, 9.501, 7.553], [1.247, 2.419, 9.749], [1.34, 6.153, 12.852], [6.46, 1.243, 6.077], [7.393, 6.747, 11.915], [7.334, 5.438, 5.794], [0.918, 10.482, 6.591], [5.293, 10.36, 8.322], [8.407, 6.592, 6.252], [3.147, 2.494, 6.16], [7.736, 3.828, 14.871], [6.71, 7.922, 11.118], [2.041, 4.934, 6.13], [6.105, 4.55, 8.044], [6.341, 0.931, 7.669], [5.168, 10.395, 9.912], [0.314, 2.493, 8.404], [7.405, 8.448, 8.249], [1.974, 9.93, 10.096], [0.814, 1.424, 7.314], [8.409, 8.034, 5.422], [5.873, 8.886, 7.86], [4.541, 5.118, 10.334], [0.693, 5.272, 6.998], [5.26, 10.365, 11.516], [5.552, 1.374, 12.045], [3.574, 0.929, 6.205], [9.287, 2.164, 8.797], [5.403, 2.79, 9.832], [3.861, 0.274, 7.681], [3.814, 10.0, 12.12], [2.281, 0.068, 5.693], [0.589, 9.454, 9.377], [2.38, 7.412, 13.042], [0.417, 5.012, 12.133], [3.794, 6.902, 12.414], [1.08, 6.62, 9.74], [9.061, 1.271, 10.131], [6.108, 6.549, 15.109], [2.263, 10.063, 11.678], [7.872, 6.982, 7.744], [10.147, 10.115, 5.642], [5.003, 0.852, 5.407], [6.314, 9.251, 12.084], [0.23, 7.975, 9.884], [0.218, 3.897, 7.663], [6.41, 2.361, 11.047], [1.686, 1.024, 12.085], [9.927, 5.966, 6.227], [1.153, 6.205, 8.226], [5.262, 7.562, 10.418], [7.592, 0.254, 5.416], [1.675, 8.744, 12.418], [3.555, 4.084, 8.171], [7.499, 1.284, 10.449], [2.614, 6.874, 10.181], [7.007, 3.538, 11.909], [0.901, 2.242, 11.35], [6.264, 4.364, 6.412], [4.066, 6.58, 10.827], [9.848, 10.378, 9.853], [9.668, 5.021, 13.128], [4.898, 4.13, 9.084], [9.806, 1.955, 11.409], [6.743, 2.852, 5.962], [3.355, 4.049, 6.545], [1.24, 3.608, 12.127], [0.94, 9.397, 7.795], [4.732, 4.597, 5.856], [8.635, 9.6, 5.944], [7.569, 8.507, 9.856], [3.166, 9.44, 20.532], [6.974, 9.432, 16.774], [-1.142, 5.931, 16.409], [4.353, 2.475, 16.365], [8.277, 4.105, 16.834], [5.935, 0.694, 22.292], [0.637, 9.438, 20.326], [-0.605, 2.44, 21.914], [5.935, 7.696, 22.303], [3.889, 5.812, 16.824], [5.935, 4.189, 22.298], [3.492, 4.194, 22.34], [3.029, 0.675, 17.079], [3.492, 7.688, 22.343], [3.17, 2.442, 20.527], [7.008, 7.656, 18.623], [2.278, 7.545, 14.632], [7.007, 4.247, 18.581], [1.766, 4.237, 18.511], [4.433, 9.791, 16.365], [4.64, 2.441, 21.92], [8.414, 9.44, 20.535], [2.935, 4.017, 16.793], [1.362, 6.601, 16.662], [5.596, 2.48, 18.273], [3.493, 0.693, 22.343], [5.886, 5.949, 20.343], [4.639, 9.44, 21.924], [-0.74, 4.213, 18.314], [1.762, 7.733, 18.747], [8.343, 0.648, 17.05], [-0.61, 5.941, 21.916], [0.347, 2.427, 18.192], [0.462, 9.346, 18.202], [-1.051, 9.393, 16.641], [2.052, 7.69, 20.812], [4.634, 5.941, 21.924], [6.627, 5.929, 16.595], [-0.716, 0.638, 18.457], [7.299, 7.692, 20.825], [1.767, 2.223, 16.769], [5.885, 9.442, 20.339], [5.407, 5.897, 18.273], [3.169, 5.943, 20.524], [8.747, 4.194, 22.345], [6.943, 2.382, 16.793], [0.688, 7.694, 22.29], [7.064, 0.666, 18.675], [8.415, 5.944, 20.531], [0.356, 6.002, 18.255], [5.597, 9.473, 18.261], [1.762, 4.434, 15.257], [2.055, 4.192, 20.808], [4.478, 0.741, 18.502], [1.796, 0.629, 18.715], [0.642, 2.443, 20.326], [4.448, 4.083, 18.487], [0.688, 4.188, 22.283], [3.132, 7.742, 16.578], [2.057, 0.691, 20.809], [7.303, 4.193, 20.823], [8.748, 0.692, 22.343], [8.418, 2.444, 20.531], [-0.606, 9.438, 21.916], [-0.808, 7.647, 18.438], [7.305, 0.692, 20.82], [0.688, 0.689, 22.28], [5.884, 5.399, 14.056], [8.268, 7.714, 16.967], [0.639, 5.947, 20.33], [8.746, 7.689, 22.347], [5.89, 2.446, 20.337], [6.039, 9.388, 14.982], [7.615, 5.033, 12.989], [-1.072, 2.359, 16.657], [7.357, 7.638, 14.924], [4.89, 7.609, 15.274], [6.237, 2.524, 14.903], [1.898, 9.499, 16.741], [0.64, 5.906, 14.955], [4.486, 7.803, 18.224], [6.79, 0.687, 14.771]]}, "run_times": ["melt and quench of 2 cells with the learned potential PET-MAD, 64 runs (154 atoms): 1,883 to 4,346 s each on 4 vCPUs (AMD EPYC, Intel Xeon).", "r²SCAN relaxation, 128 runs (154 atoms): 101 to 874 s each on 16 vCPUs (AMD EPYC, Intel Xeon).", "HSE06 single point, 4 runs (154 atoms): 328 to 434 s each on 16 vCPUs (AMD EPYC)."]}